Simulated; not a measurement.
{"formula": "KH2AsO4", "space_group": "I-42d", "property": "spin–orbit splittings at the band edges", "method": {"name": "r²SCAN with spin–orbit coupling", "program": "dft", "known_error": "In our tests on 11 semiconductors with no atom heavier than tellurium, r²SCAN's split-off energies were typically 5% under the measured ones (in Carrier and Wei, arXiv:cond-mat/0403409), while its gaps are usually too narrow, and its spin splittings have had only one test against measurement (Sakano et al., arXiv:1205.3005)."}, "notes": ["The bands, and so the gap, were made self-consistent with spin–orbit coupling, with no atom moved.", "Coordinates of k are in the reciprocal axes of the conventional cell.", "The remaining notes are on the crystal's structure and ground state.", "The gap in r²SCAN is typically 20 to 30% too narrow, by our tests."], "caution": "The crystal's structure or ground state is in some doubt; see the notes after the results.", "structure": {"cell": {"a": 7.585, "c": 7.111}, "sites": [["K", "4a", 0, 0, 0], ["H", "8d", 0.3442, 0.25, 0.125], ["As", "4b", 0, 0, 0.5], ["O", "16e", 0.0915, 0.6585, 0.8865]], "relaxed_in": "r²SCAN", "starting_structure": "a calculated one from the Materials Project"}, "values": {"r²SCAN_gap_without_the_coupling_eV": 5.12, "r²SCAN_gap_with_the_coupling_eV": 5.12, "valence_top_at": "near k = (0.37, 0.33, 0.01)", "conduction_bottom_at": "Γ", "valence_spin_splitting_meV": 12, "conduction_spin_splitting_meV": 0, "conduction_spin_splitting_coefficient_α_eV_Å": "under 0.05"}, "ground_state": {"method": "r²SCAN", "program": "dft", "energy_above_hull_meV_per_atom": 11, "magnetic_order": "none"}, "notes_on_the_results": {"notes": ["Without the coupling, neither edge is a threefold level that lies clear of the other bands, so no split-off energy is given.", "Spins at the valence edge: the band's two branches lie 12 meV apart. The edge lies 0.173 Å⁻¹ from the zone-boundary point k = (0.5, 0.5, 0), where time reversal makes them meet, and 15 meV higher than the band there. That is more than the splitting, so the edge has been moved by something else, and no linear coefficient describes it. Close to that point the band's branches part by 2αk, with α of 0.16 eV Å along [1 1 0] and next to nothing across it, which doesn't count as the edge's.", "Spins at the conduction edge: the band's two branches lie within 1 meV of each other. Near Γ they have no splitting that is linear in k, or one with a coefficient under 0.05 eV Å.", "The remaining notes are on the crystal's structure and ground state.", "The crystal lies 11 meV per atom above another structure of this formula, one from the Materials Project in space group Fdd2."]}, "run_times": {"this_property": ["r²SCAN+SOC single point with band energies (16 atoms, 45 k-points, with a search for the band edges over many further k-points): 14 s on 16 vCPUs (AMD EPYC)."]}}